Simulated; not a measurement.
{"formula": "Ba3CoO4", "space_group": "C2/c", "property": "band gap and magnetic moments under pressure", "method": {"name": "r²SCAN+U (U = 2.3 eV on Co), from cells of slightly less and more volume with the shape and atoms relaxed, at 0 K", "program": "dft", "known_error": "In our tests of r²SCAN on nine mostly stiff crystals without moments, the gap's dE/d ln V was on average 1.0 eV from the measured one and its dE/dP 7 meV per GPa, though a soft crystal's error per GPa can be many times that, and those tests say nothing of a magnet's slopes."}, "notes": ["The remaining notes are on the crystal's structure and ground state.", "In our tests on oxides, the gap in r²SCAN with a U missed measured ones by 0.5 eV on average, and was about as often too wide as too narrow.", "r²SCAN+U can choose the wrong magnetic order, or give one to a crystal that really has none.", "With a U, an order of the d orbitals can distort a crystal far more than it really does."], "caution": "Some of these results are doubtful; see the notes after them.", "values": {"gap_slope_with_pressure_meV_per_GPa": -14.0, "gap_slope_with_log_volume_eV": 1.07, "least_direct_gap_slope_with_log_volume_eV": 0.39, "log_moment_slope_with_log_volume": 0.08, "hydrostatic_bulk_modulus_GPa": 76.0}, "structure": {"cell": {"a": 11.942, "b": 7.858, "c": 7.214, "beta": 118.21}, "sites": [["Ba", "4e", 0, 0.6681, 0.25], ["Ba", "8f", 0.2055, 0.0378, 0.6635], ["Co", "4e", 0, 0.2578, 0.25], ["O", "4c", 0.25, 0.25, 0], ["O", "4e", 0, 0.0153, 0.25], ["O", "8f", 0.1181, 0.3615, 0.4889]], "relaxed_in": "r²SCAN+U (U = 2.3 eV on Co)", "starting_structure": "a guess, made by putting other elements into another crystal's structure, and relaxing or resizing it with learned potentials"}, "ground_state": {"method": "r²SCAN+U", "program": "dft", "energy_above_hull_meV_per_atom": 17, "band_gap_eV": 2.52, "magnetic_order": "ferromagnetic", "kind_of_order_is_decided_in_this_method": false}, "notes_on_the_results": {"notes": ["With 2% less and more volume (steps of 0.02 in ln V), and the shape and atoms relaxed, in the same magnetic order, the pressure changes by +1.60 and −1.45 GPa, which is a bulk modulus of 76.0 GPa. Each 1% of volume changes a by 0.45%, b by 0.26% and c by 0.40%, and the angles too.", "The r²SCAN+U gap changes by −22 meV when squeezed and by +20 meV when stretched, so dE/d ln V is 1.07 eV and dE/dP is −14.0 meV per GPa.", "The least direct gap changes by −9 meV when squeezed and by +7 meV when stretched, so its dE/d ln V is 0.39 eV and its dE/dP is −5.2 meV per GPa.", "The integral of the spin density's size, which is 0.40 μB per atom, changes by −0.15% when squeezed and by +0.15% when stretched, so d ln m/d ln V is 0.08. The net moment doesn't change.", "Its elastic constants didn't settle whether the structure is mechanically stable, and these results are for it with its symmetry kept.", "A slope of under 1 eV in the volume is within the method's error, so even its sign is unsure.", "The remaining notes are on the crystal's structure and ground state.", "The crystal's relaxation began in space group R-3c with 16 atoms in the primitive cell, and didn't keep that symmetry.", "The magnetic order is undecided, since the lowest states are too close to rank with confidence.", "The gap depends on the order: in r²SCAN+U and on the same k-points, another state, with opposed spins and no net moment, has a gap that is 0.09 eV wider."]}, "run_times": {"this_property": ["r²SCAN+U relaxation in a fixed cell, 7 runs (16 atoms, 120 k-points, spin-polarised): from 19 s (1 step) to 70 s (6 steps) on 16 vCPUs (AMD EPYC), summing to 5.9 min.", "r²SCAN+U single point with band energies, 3 runs (16 atoms, 120 k-points, spin-polarised): from 20 s (bands at 52 k-points) to 26 s (bands at 51 k-points) on 16 vCPUs (AMD EPYC), summing to 68 s.", "Together these used 1.9 vCPU-hours."]}}